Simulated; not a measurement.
{"formula": "LaB3O6", "space_group": "P2_1/c", "property": "relaxed structure and formation energy", "method": {"name": "r²SCAN", "program": "dft", "known_error": "On oxides and halides in our tests, it missed measured formation enthalpies by 0.07 eV per atom and volumes by 1% on average. Its competing phases and elements may have used any of our builds. Put on one zero, their energies agreed within 0.13 meV per atom in nine of ten, but about one magnetic run in fifty ended in another state."}, "notes": ["A learned potential took the relaxation's first steps, and DFT finished it. No distortion of lower symmetry was looked for, except any that an order of spins or orbitals brings, so the crystal may be unstable against one.", "The hull is built from a list of measured and predicted phases of these elements, in the same method. Most of those were relaxed by a learned potential and then loosely by DFT, which in a few left the potential's cell as it was.", "A label such as B1 counts that element's sites, in the structure's order.", "The measured crystal that matches it was made under high pressure, and may be only metastable at normal pressure.", "The formation energy is relative to double hcp La, α-rhombohedral B and O₂ molecules.", "The gap in r²SCAN is typically 20 to 30% too narrow, by our tests."], "values": {"formation_energy_eV_per_atom": -2.983, "energy_above_hull_meV_per_atom": 2, "cohesive_energy_eV_per_atom": 6.94, "band_gap_eV": 5.03, "gap_is_direct": true, "least_direct_gap_eV": 5.03, "density_g_per_cm3": 4.88, "volume_Å3_per_atom": 9.1, "magnetic_order": "none", "dimensions_of_bonding": 3, "is_polar": false, "nearest_neighbours_Å": {"B–O": 1.44, "La–O": 2.45}, "neighbours": {"La": "9 O at 2.45 to 2.98 Å [1 more O at 3.10 Å]", "B1, B2 and B3": "4 O at 1.44 to 1.55 Å", "O1": "3 B (1 at 1.51, 1 at 1.54 and 1 at 1.55 Å)", "O2 and O6": "2 B at 1.44 to 1.46 Å (123 to 128° apart) and 1 La at 2.52 to 2.59 Å", "O3": "2 B at 1.46 Å (135° apart) and 2 La at 2.54 and 2.98 Å", "O4": "1 B at 1.44 Å and 3 La (1 at 2.45, 1 at 2.55 and 1 at 2.62 Å)", "O5": "2 B at 1.46 and 1.47 Å (119° apart) and 2 La at 2.68 and 2.71 Å"}, "shortest_distances_of_other_pairs_Å": {"La–B": 3.04, "La–La": 3.88}, "lowest_mixture_of_other_formulas": [{"formula": "La4B14O27", "space_group": "C2/c", "share_of_atoms": 0.9, "formation_energy_eV_per_atom": -2.945, "structure_is_from": "the Materials Project"}, {"formula": "LaBO3", "space_group": "Pnma", "share_of_atoms": 0.1, "formation_energy_eV_per_atom": -3.343, "structure_is_from": "the Materials Project"}], "energy_above_that_mixture_meV_per_atom": 2}, "measured": ["Measured at an unlisted temperature: a = 4.240 Å, b = 11.712 Å, c = 7.311 Å and β = 91.15° (Solid State Sciences, 2006; COD 1510924). That crystal was made under high pressure. The relaxed volume is 0.3% larger. In the measured cell, the relaxed fractional coordinates put every atom within 0.02 Å of its measured place.", "Measured on LaB3O6 (C2/c): density 4.2 g/cm³ (single crystal, X-ray density, X-ray diffraction).", "Measured on LaB3O6 (C2/c): density 4.219 g/cm³ (single crystal, calculated from X-ray cell).", "Measured on LaB3O6 (C2/c): volume 10.53 Å³/atom (diffraction).", "Measured on LaB3O6 (C2/c): volume 10.60 Å³/atom (diffraction)."], "structure": {"cell": {"a": 4.242, "b": 11.734, "c": 7.313, "beta": 91.14}, "sites": [["La", "4e", 0.2194, 0.1241, 0.3815], ["B", "4e", 0.1956, 0.0937, 0.874], ["B", "4e", 0.3112, 0.6218, 0.4274], ["B", "4e", 0.3233, 0.666, 0.7887], ["O", "4e", 0.153, 0.6275, 0.6104], ["O", "4e", 0.2066, 0.524, 0.3191], ["O", "4e", 0.2206, 0.7159, 0.3079], ["O", "4e", 0.2501, 0.5904, 0.9367], ["O", "4e", 0.3329, 0.1679, 0.7367], ["O", "4e", 0.3494, 0.1206, 0.0463]], "relaxed_in": "r²SCAN", "before_relaxation": {"source": "a measured one from the Crystallography Open Database", "space_group": "P2_1/c", "cell": {"a": 4.24, "b": 11.712, "c": 7.311, "beta": 91.15}, "sites": [["La", "4e", 0.22, 0.1245, 0.3815], ["B", "4e", 0.1955, 0.0937, 0.8735], ["B", "4e", 0.3105, 0.622, 0.4281], ["B", "4e", 0.3228, 0.6659, 0.7889], ["O", "4e", 0.1529, 0.6269, 0.611], ["O", "4e", 0.2075, 0.5242, 0.3184], ["O", "4e", 0.2188, 0.7162, 0.3081], ["O", "4e", 0.252, 0.5901, 0.9382], ["O", "4e", 0.3326, 0.1683, 0.7355], ["O", "4e", 0.3496, 0.1214, 0.0461]]}}, "notes_on_the_results": {"notes": ["Through its 9 O, La shares edges with 4 La and 4 B, and corners with 2 La and 7 B. Through its 4 O, B1 shares corners with 4 La and 5 B (B–O–B 117 to 128°). Through its 4 O, B2 shares edges with 2 La, and corners with 5 B (B–O–B 120 to 135°). Through its 4 O, B3 shares edges with 2 La, and corners with 3 La and 4 B (B–O–B 117 to 135°).", "Another structure of this formula, a measured one (COD 1510925) in space group C2/c, lies 5 meV per atom above the crystal, which counts as a tie, and its volume is about 16% larger.", "The relaxed crystal is itself among the listed phases, one from the Materials Project, and the Materials Project or the COD lists a sample in its space group.", "No moments survive from a start with parallel spins.", "The band gap is direct, at the zone-boundary point k = (0.5, 0, 0). Here k is in the reciprocal axes of the conventional cell."]}, "run_times": {"relaxation_and_ground_state": ["The learned potential PET-MAD, first guess at the structure, which DFT may not use (40 atoms): 19 s on 4 vCPUs (Intel Xeon).", "r²SCAN single point, 2 runs (40 atoms): 11 s (24 k-points, spin-polarised) and 13 s (120 k-points) on 16 vCPUs (AMD EPYC).", "r²SCAN relaxation (40 atoms, 24 k-points, 7 steps): 11 s on 16 vCPUs (AMD EPYC).", "r²SCAN single point with band energies (40 atoms, 24 k-points, bands at 86 k-points): 15 s on 16 vCPUs (AMD EPYC).", "r²SCAN single point with band energies (40 atoms, 24 k-points, bands at 5 k-points): 16 s on 4 vCPUs (AMD EPYC).", "Together these used 16 vCPU-minutes."]}}